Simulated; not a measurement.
{"formula": "Nb2Co3Ru3", "space_group": "Pmmm", "property": "relaxed structure and formation energy", "method": {"name": "r²SCAN", "program": "dft", "known_error": "On magnetic metals in our tests, it missed measured formation enthalpies by 0.08 eV per atom and volumes by 2% on average. Its competing phases and elements may have used any of our builds. Put on one zero, their energies agreed within 0.13 meV per atom in nine of ten, but about one magnetic run in fifty ended in another state."}, "notes": ["A learned potential took the relaxation's first steps, and DFT finished it. No distortion of lower symmetry was looked for, except any that an order of spins or orbitals brings, so the crystal may be unstable against one.", "The hull is built from a list of measured and predicted phases of these elements, in the same method. Most of those were relaxed by a learned potential and then loosely by DFT, which in a few left the potential's cell as it was.", "In our tests the cohesive energies of 22 transition metals missed by 0.4 eV per atom on average, and a compound carries its elements' errors in proportion.", "The states at the Fermi level are averaged over about 0.1 eV.", "A label such as Co1 counts that element's sites, in the structure's order.", "The formation energy is relative to bcc Nb, ferromagnetic fcc Co (lower in r²SCAN than its usual form) and hcp Ru.", "Our list of phases has no other structure of this formula, so none was compared.", "r²SCAN puts the magnetic metals Cr, Fe and Co too low in energy beside many of their compounds, so one that has been made can seem unstable, most of all where that element is among its competing phases. In our tests, the formation energies of CoSb, Co₂P, Zr₂Co, HfCo₂, FeGe, FeSi and Cr₃Si lay about 0.1 to 0.2 eV per atom above measured ones, but those of Pt's alloys with Cr or Fe (CrPt₃, FePt, FePt₃ and Fe₃Pt) lay about as far below.", "r²SCAN can give a metal moments that are too large, or that the real one lacks, and can choose the wrong order."], "structure": {"cell": {"a": 3.739, "b": 3.842, "c": 7.522}, "sites": [["Nb", "2q", 0, 0, 0.2497], ["Co", "1b", 0.5, 0, 0], ["Co", "2t", 0.5, 0.5, 0.2456], ["Ru", "1d", 0.5, 0, 0.5], ["Ru", "1e", 0, 0.5, 0], ["Ru", "1g", 0, 0.5, 0.5]], "relaxed_in": "r²SCAN", "before_relaxation": {"source": "a calculated one from the Alexandria database", "space_group": "Pmmm", "cell": {"a": 3.764, "b": 3.806, "c": 7.575}, "sites": [["Nb", "2q", 0, 0, 0.2439], ["Co", "1b", 0.5, 0, 0], ["Co", "2t", 0.5, 0.5, 0.2432], ["Ru", "1d", 0.5, 0, 0.5], ["Ru", "1e", 0, 0.5, 0], ["Ru", "1g", 0, 0.5, 0.5]]}}, "values": {"formation_energy_eV_per_atom": -0.095, "energy_above_hull_meV_per_atom": 89, "cohesive_energy_eV_per_atom": 5.84, "band_gap_eV": 0.0, "states_at_fermi_level_per_eV_per_atom": 0.83, "unenhanced_sommerfeld_coefficient_mJ_per_K2_per_mol_of_atoms": 1.95, "density_g_per_cm3": 10.23, "volume_Å3_per_atom": 13.51, "magnetic_order": "antiferromagnetic", "kind_of_order_is_decided_in_this_method": true, "net_moment_μB_per_formula_unit": 0.0, "dimensions_of_bonding": 3, "is_polar": false, "nearest_neighbours_Å": {"Co–Ru": 2.63, "Nb–Co": 2.65, "Nb–Ru": 2.65}, "neighbours": {"Nb": "6 Co (2 at 2.65 and 4 at 2.68 Å) and 6 Ru (2 at 2.65 and 4 at 2.69 Å) [cuboctahedron]", "Co1": "4 Nb at 2.65 Å, 4 Co at 2.67 Å and 4 Ru at 2.68 Å [cuboctahedron]", "Co2": "6 Ru (2 at 2.63, 2 at 2.68 and 2 at 2.71 Å), 2 Co at 2.67 Å and 4 Nb at 2.68 Å [cuboctahedron]", "Ru1": "4 Nb at 2.65 Å, 4 Ru at 2.68 Å and 4 Co at 2.71 Å [cuboctahedron]", "Ru2": "8 Co (4 at 2.63 and 4 at 2.68 Å) and 4 Nb at 2.69 Å [cuboctahedron]", "Ru3": "4 Co at 2.68 Å, 4 Ru at 2.68 Å and 4 Nb at 2.69 Å [cuboctahedron]"}, "shortest_distances_of_other_pairs_Å": {"Nb–Nb": 3.74}, "lowest_mixture_of_other_formulas": [{"formula": "Nb3Ru5", "space_group": "Pbam", "share_of_atoms": 0.5, "formation_energy_eV_per_atom": -0.292, "structure_is_from": "our own calculations"}, {"formula": "Co", "share_of_atoms": 0.375}, {"formula": "NbRu", "space_group": "Immm", "share_of_atoms": 0.125, "formation_energy_eV_per_atom": -0.309, "structure_is_by_analogy": true}], "energy_above_that_mixture_meV_per_atom": 89}, "run_times": {"relaxation_and_ground_state": ["The learned potential PET-OMat, first guess at the structure, which DFT may not use (8 atoms): 8 s on 4 vCPUs (AMD EPYC).", "r²SCAN single point, 14 runs (8 atoms): from 7 s (392 k-points, light settings) to 43 s (392 k-points, spin-polarised, light settings) on 4 vCPUs (AMD EPYC), summing to 5.3 min.", "r²SCAN single point, 20 runs (spin-polarised): from 15 s (16 atoms, 196 k-points, light settings) to 34 s (16 atoms, 224 k-points, light settings) on 16 vCPUs (AMD EPYC), summing to 7.4 min.", "r²SCAN relaxation, 7 runs: from 11 s (8 atoms, 392 k-points, 6 steps) to 51 s (16 atoms, 200 k-points, spin-polarised, 7 steps) on 16 vCPUs (AMD EPYC), summing to 3.6 min.", "r²SCAN single point with band energies (16 atoms, 400 k-points, bands at 206 k-points, spin-polarised): 53 s on 16 vCPUs (AMD EPYC).", "Together these used 3.5 vCPU-hours."]}}